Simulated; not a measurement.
{"formula": "Cs3SbSe3", "space_group": "P2_13", "property": "relaxed structure and formation energy", "method": {"name": "r²SCAN+rVV10", "program": "dft"}, "notes": ["A learned potential took the relaxation's first steps, and DFT finished it. No distortion of lower symmetry was looked for, except any that an order of spins or orbitals brings, so the crystal may be unstable against one.", "The values with spin–orbit coupling rest on a further run, with no atom moved. All the others leave it out.", "The hull is built from a list of measured and predicted phases of these elements, in the same method. Most of those were relaxed by a learned potential and then loosely by DFT, which in a few left the potential's cell as it was.", "A label such as Cs1 counts that element's sites, in the structure's order.", "The formation energy is relative to bcc Cs, rhombohedral Sb and trigonal Se.", "Our list of phases has no other structure of this formula, so none was compared.", "The gap in r²SCAN+rVV10 is typically 20 to 30% too narrow, by our tests."], "values": {"formation_energy_eV_per_atom": -1.161, "energy_above_hull_meV_per_atom": 0, "cohesive_energy_eV_per_atom": 3.05, "band_gap_eV": 2.56, "gap_is_direct": true, "least_direct_gap_eV": 2.56, "density_g_per_cm3": 4.29, "volume_Å3_per_atom": 41.84, "magnetic_order": "none", "formation_energy_with_spin_orbit_eV_per_atom": -1.159, "band_gap_with_spin_orbit_eV": 2.49, "least_direct_gap_with_spin_orbit_eV": 2.51, "dimensions_of_bonding": 3, "is_polar": false, "nearest_neighbours_Å": {"Sb–Se": 2.57, "Cs–Se": 3.53}, "neighbours": {"Cs1": "6 Se (3 at 3.79 and 3 at 3.97 Å) [CsSe₆ octahedron, angles 84 to 104°]", "Cs2": "6 Se (3 at 3.54 and 3 at 3.68 Å)", "Cs3": "6 Se (3 at 3.53 and 3 at 3.72 Å)", "Sb": "3 Se at 2.57 Å [SbSe₃ trigonal pyramid]", "Se": "1 Sb at 2.57 Å and 6 Cs at 3.53 to 3.97 Å"}, "shortest_distances_of_other_pairs_Å": {"Cs–Sb": 3.96}, "lowest_mixture_of_other_formulas": [{"formula": "Cs3SbSe4", "space_group": "Pnma", "share_of_atoms": 0.686, "formation_energy_eV_per_atom": -1.086, "structure_is_from": "the Materials Project"}, {"formula": "Cs2Se", "space_group": "Pnma", "share_of_atoms": 0.257, "formation_energy_eV_per_atom": -1.319, "structure_is_from": "the Materials Project"}, {"formula": "Sb", "share_of_atoms": 0.057}], "energy_above_that_mixture_meV_per_atom": -77}, "measured": ["Measured at an unlisted temperature: a = 10.592 Å (Bronger et al., Zeitschrift für anorganische und allgemeine Chemie 625, 435, 1999; COD 1520909). The relaxed volume is 1.4% smaller. In the measured cell, the relaxed fractional coordinates put every atom within 0.09 Å of its measured place.", "Measured: volume 42.44 Å³/atom (diffraction)."], "structure": {"cell": {"a": 10.542}, "sites": [["Cs", "4a", 0.0707, 0.0707, 0.0707], ["Cs", "4a", 0.3119, 0.3119, 0.3119], ["Cs", "4a", 0.8187, 0.8187, 0.8187], ["Sb", "4a", 0.5289, 0.5289, 0.5289], ["Se", "12b", 0.0059, 0.2031, 0.3984]], "relaxed_in": "r²SCAN+rVV10", "before_relaxation": {"source": "a measured one from the Crystallography Open Database", "space_group": "P2_13", "cell": {"a": 10.592}, "sites": [["Cs", "4a", 0.0722, 0.0722, 0.0722], ["Cs", "4a", 0.311, 0.311, 0.311], ["Cs", "4a", 0.8142, 0.8142, 0.8142], ["Sb", "4a", 0.5269, 0.5269, 0.5269], ["Se", "12b", 0.0074, 0.203, 0.4031]]}}, "notes_on_the_results": {"notes": ["No moments survive from a start with parallel spins.", "The band gap is direct, at a point near k = (0.38, 0, 0). The conduction bands are as low at a point near k = (0.17, 0.17, 0.17), to within 0.01 eV. Here k is in the reciprocal axes of the conventional cell."], "on_the_method": {"known_error": "On compounds with a large volume per atom in our tests, it missed measured formation enthalpies by 0.06 eV per atom and volumes by 1.7% on average. Its competing phases and elements may have used any of our builds. Put on one zero, their energies agreed within 0.13 meV per atom in nine of ten, but about one magnetic run in fifty ended in another state."}}, "run_times": {"relaxation_and_ground_state": ["r²SCAN+rVV10 single point (28 atoms, 3×3×3 k-mesh, spin-polarised): 22 s on 16 vCPUs (AMD EPYC).", "r²SCAN+rVV10 single point (28 atoms, 2×2×2 k-mesh): 20 s on 4 vCPUs (AMD EPYC).", "r²SCAN+rVV10 relaxation, 2 runs (28 atoms): 16 s (32 k-points, 2 steps) and 31 s (3×3×3 k-mesh, 8 steps) on 16 vCPUs (AMD EPYC).", "r²SCAN+rVV10 single point with band energies, 3 runs (28 atoms, 3×3×3 k-mesh): from 23 s (bands at 7 k-points) to 38 s (bands at 19 k-points) on 16 vCPUs (AMD EPYC), summing to 87 s.", "r²SCAN+rVV10+SOC single point with band energies, 2 runs (28 atoms, 2×2×2 k-mesh, bands at 10 k-points): 57 to 67 s each on 16 vCPUs (AMD EPYC).", "Together these used 76 vCPU-minutes."]}}